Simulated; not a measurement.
{"formula": "Nd3Ga3Ge2O10S3", "space_group": "P-62c", "property": "relaxed structure and ground state", "method": {"name": "PBE+D3", "program": "our DFT code", "in_general": "The crystal is relaxed with density functional theory in our DFT code, a plane-wave PAW code, using PBE+D3, with spin. That is PBE, a GGA functional, with the D3(BJ) correction for dispersion forces. DFT starts from a learned potential's guess (PET-MAD or PET-OMat) where that lies near the starting structure, and from the starting structure too where the guess goes far. A few collinear magnetic orders are tried wherever a moment survives, and the relaxation keeps the starting symmetry unless such an order lowers it. All this is at 0 K, for perfectly ordered crystals, without zero-point energy, spin–orbit coupling or a Hubbard U.", "caveats": ["Holding 4f in the core can leave false steps in formation energy against La and Lu, which keep it in the valence. We haven't measured them in PBE+D3. A frozen 4f shell overstates the lanthanides' contraction. In our r²SCAN tests against measured cells, insulators' volumes were typically 2% too large with Pr or Nd and 1 to 2% too small with Dy to Tm, against 0.5% too large with Y, La or Lu.", "The starting structure is from Yan et al., Dalton Transactions, 2025, doi:10.1039/d5dt01100k, with one misprinted coordinate corrected.", "Our PAW files hold the 4f electrons of Nd in the core, as those of a trivalent ion, so its 4f moments and levels are left out unless a method treats that shell by name."]}, "notes": ["Nd is calculated as trivalent, with its 4f electrons held in the core, so their moment and levels are left out. Its PAW file is pslibrary's, regenerated by Quantum ESPRESSO 7.5's atomic code with an added f projector that was set by agreement with VASP.", "Holding 4f in the core can leave false steps in formation energy against La and Lu, which keep it in the valence. We haven't measured them in PBE+D3. A frozen 4f shell overstates the lanthanides' contraction. In our r²SCAN tests against measured cells, insulators' volumes were typically 2% too large with Pr or Nd and 1 to 2% too small with Dy to Tm, against 0.5% too large with Y, La or Lu."], "values": {"volume_Å3_per_atom": 15.41, "density_g_per_cm3": 5.35, "formation_energy_eV_per_atom": -2.166, "band_gap_eV": 3.11, "magnetic_order_without_4f_moments": "none"}, "structure": {"cell": {"a": 10.082, "c": 7.354}, "sites": [["Nd", "6h", 0.0331, 0.387, 0.25], ["Ga", "6g", 0.8084, 0, 0], ["Ge", "4f", "1/3", "2/3", 0.0034], ["O", "2c", "1/3", "2/3", 0.25], ["O", "6g", 0.1794, 0, 0], ["O", "12i", 0.1579, 0.502, 0.5391], ["S", "6h", 0.0223, 0.6902, 0.25]], "relaxed_in": "PBE+D3", "starting_structure": "a measured one, from a paper's table", "before_relaxation": {"space_group": "P-62c", "cell": {"a": 10.068, "c": 7.38}, "sites": [["Nd", "6h", 0.0252, 0.3821, 0.25], ["Ga", "6g", 0.8088, 0, 0], ["Ge", "4f", "1/3", "2/3", 0.0101], ["O", "2c", "1/3", "2/3", 0.25], ["O", "6g", 0.1778, 0, 0], ["O", "12i", 0.1594, 0.5029, 0.5357], ["S", "6h", 0.0183, 0.6896, 0.25]]}}, "notes_on_the_results": {"notes": ["Relaxed Nd₃Ga₃Ge₂O₁₀S₃: space group P-62c, 42 atoms in the primitive cell, 15.41 Å³ per atom, 5.35 g/cm³", "Neighbours: Nd has 7 O at 2.34 to 2.93 Å and 2 S at 3.10 and 3.11 Å [1 more S at 3.92 Å]. Ga has 2 O at 1.87 Å (113° apart) and 2 S at 2.26 Å [GaO₂S₂ tetrahedron, angles 104 to 113°]. Ge has 4 O (3 at 1.74 and 1 at 1.81 Å) [GeO₄, with angles of 100 and 117°]. O1 has 2 Ge at 1.81 Å (180° apart) and 3 Nd at 2.93 Å. O2 has 2 Ga at 1.87 Å (127° apart) and 2 Nd at 2.68 Å. O3 has 1 Ge at 1.74 Å and 2 Nd at 2.34 and 2.45 Å. S has 2 Ga at 2.26 Å (109° apart) and 2 Nd at 3.10 and 3.11 Å. The shortest Ga–Ga distance is 3.35 Å, Nd–Ge 3.44 Å, Nd–Ga 3.60 Å, Ge–Ge 3.63 Å and Nd–Nd 3.72 Å.", "Formation energy: −2.166 eV per atom, from double hcp Nd (space group P6_3/mmc), α-Ga (space group Cmce), Ge (space group Fd-3m), O₂ molecules and orthorhombic S₈ (space group Fddd).", "Magnetism: no moments survive from a start with parallel spins. Nd's 4f moment is left out, since its 4f electrons are held in the core.", "Band gap (PBE+D3): 3.11 eV. Whether it is direct is left open, since the calculated cell is nearly 2 copies of a smaller one, whose bands it folds together."]}, "run_times": {"this_calculation": ["The learned potential PET-OMat, first guess at the structure, which DFT may not use (42 atoms): 10 s on 4 vCPUs (Intel Xeon).", "Our DFT code, PBE+D3 single point, 2 runs (42 atoms): 46 s (80 k-points) and 3.0 min (36 k-points, spin-polarised) on 4 vCPUs (AMD EPYC).", "Our DFT code, PBE+D3 relaxation (42 atoms, 36 k-points, 8 steps): 2.2 min on 16 vCPUs (Intel Xeon).", "Our DFT code, PBE+D3 single point with band energies, 2 runs (42 atoms, 3×3×3 k-mesh): 30 s (bands at 12 k-points) and 78 s (bands at 24 k-points) on 16 vCPUs.", "s-dftd3, D3 dispersion energies at several volumes (42 atoms): 1 s on 4 vCPUs (Intel Xeon).", "Together these used 81 vCPU-minutes."]}}